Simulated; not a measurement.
{"formula": "Tl3InSe2", "space_group": "C2/m", "property": "relaxed structure and formation energy", "method": {"name": "r²SCAN+rVV10", "program": "our DFT code", "known_error": "On compounds with a large volume per atom in our tests, it missed measured formation enthalpies by 0.06 eV per atom and volumes by 1.7% on average. Its competing phases and elements may have used any of our builds. Put on one zero, their energies agreed within 0.13 meV per atom in nine of ten, but about one magnetic run in fifty ended in another state."}, "notes": ["A learned potential took the relaxation's first steps, and DFT finished it. No distortion of lower symmetry was looked for, except any that an order of spins or orbitals brings, so the crystal may be unstable against one.", "The values with spin–orbit coupling rest on a further run, with no atom moved. All the others leave it out. In our tests on six compounds, our DFT code and VASP differed by 0.01 eV per atom on average in the coupling's effect on the formation energy.", "The hull is built from a list of measured and predicted phases of these elements, in the same method. Most of those were relaxed by a learned potential and then loosely by DFT, which in a few left the potential's cell as it was.", "Without spin–orbit coupling, which lowers free atoms of Tl, Pb, Bi and Po, the cohesive energy is too high.", "The states at the Fermi level are averaged over about 0.1 eV.", "A label such as Tl1 counts that element's sites, in the structure's order.", "The formation energy is relative to hcp Tl, fcc In and trigonal Se.", "Our list of phases has no other structure of this formula, so none was compared."], "structure": {"cell": {"a": 17.263, "b": 4.138, "c": 12.759, "beta": 125.71}, "sites": [["Tl", "4i", 0.0628, 0, 0.1839], ["Tl", "4i", 0.1929, 0, 0.5979], ["Tl", "4i", 0.3332, 0, 0.9468], ["In", "4i", 0.4384, 0, 0.3377], ["Se", "4i", 0.1287, 0, 0.8543], ["Se", "4i", 0.3809, 0, 0.6151]], "relaxed_in": "r²SCAN+rVV10", "before_relaxation": {"source": "a calculated one from the Alexandria database", "space_group": "C2/m", "cell": {"a": 17.62, "b": 4.306, "c": 12.801, "beta": 123.87}, "sites": [["Tl", "4i", 0.0622, 0, 0.1813], ["Tl", "4i", 0.1883, 0, 0.5859], ["Tl", "4i", 0.3267, 0, 0.9439], ["In", "4i", 0.4399, 0, 0.3347], ["Se", "4i", 0.1261, 0, 0.8565], ["Se", "4i", 0.3803, 0, 0.6212]]}}, "values": {"formation_energy_eV_per_atom": -0.389, "energy_above_hull_meV_per_atom": 54, "cohesive_energy_eV_per_atom": 2.91, "band_gap_eV": 0.0, "states_at_fermi_level_per_eV_per_atom": 0.14, "unenhanced_sommerfeld_coefficient_mJ_per_K2_per_mol_of_atoms": 0.33, "density_g_per_cm3": 7.95, "volume_Å3_per_atom": 30.84, "magnetic_order": "none", "formation_energy_with_spin_orbit_eV_per_atom": -0.341, "band_gap_with_spin_orbit_eV": 0.0, "states_at_fermi_level_with_spin_orbit_per_eV_per_atom": 0.16, "dimensions_of_bonding": 3, "is_polar": false, "nearest_neighbours_Å": {"In–Se": 2.81, "Tl–Se": 2.98}, "neighbours": {"Tl1": "3 Se (2 at 2.98 and 1 at 3.05 Å) and 2 Tl at 3.71 Å [TlSe₃, with angles of 85 and 88°]", "Tl2": "3 Se (2 at 3.04 and 1 at 3.12 Å), 2 In at 3.50 Å and 1 Tl at 3.62 Å", "Tl3": "3 Se (1 at 3.00 and 2 at 3.03 Å) and 3 Tl (1 at 3.62 and 2 at 3.71 Å)", "In": "3 Se (1 at 2.81 and 2 at 2.88 Å), 1 In at 3.37 Å and 2 Tl at 3.50 Å", "Se1": "2 In at 2.88 Å and 4 Tl (1 at 3.00, 2 at 3.03 and 1 at 3.05 Å) [SeIn₂Tl₄ octahedron, angles 80 to 98°]", "Se2": "1 In at 2.81 Å and 5 Tl (2 at 2.98, 2 at 3.04 and 1 at 3.12 Å) [SeInTl₅ octahedron, angles 82 to 94°]"}, "lowest_mixture_of_other_formulas": [{"formula": "TlInSe2", "space_group": "I4/mcm", "share_of_atoms": 0.667, "formation_energy_eV_per_atom": -0.666, "structure_is_from": "the Materials Project"}, {"formula": "Tl", "share_of_atoms": 0.333}], "energy_above_that_mixture_meV_per_atom": 54}, "notes_on_the_results": {"notes": ["Through its 3 Se, Tl1 shares edges with 1 Tl and 2 In, and corners with 9 Tl (Tl–Se–Tl 80 to 175°). Through its 3 Se, Tl2 shares edges with 3 Tl, and corners with 6 Tl (Tl–Se–Tl 82 to 175°) and 3 In. Through its 3 Se, Tl3 shares edges with 2 Tl and 1 In, and corners with 5 Tl (Tl–Se–Tl 80 to 169°) and 4 In. Through its 3 Se, In shares edges with 3 Tl, and corners with 7 Tl and 2 In (In–Se–In 92°).", "No moments survive from a start with parallel spins.", "Its electrons could fill whole bands, but these overlap the next by at least 0.80 eV."]}, "run_times": {"relaxation_and_ground_state": ["The learned potential PET-MAD, first guess at the structure, which DFT may not use (12 atoms): 27 s on 4 vCPUs (AMD EPYC).", "Our DFT code, r²SCAN+rVV10 single point, 3 runs (12 atoms): from 8 s (96 k-points, light settings) to 19 s (96 k-points, spin-polarised, light settings) on 4 vCPUs, summing to 40 s.", "Our DFT code, r²SCAN+rVV10 relaxation (12 atoms, 108 k-points, 8 steps): 36 s on 4 vCPUs (AMD EPYC 9R45).", "Our DFT code, r²SCAN+rVV10 relaxation (12 atoms, 240 k-points, 4 steps): 4 s on one H100 GPU.", "Our DFT code, r²SCAN+rVV10 single point with band energies (12 atoms, 120 k-points, bands at 180 k-points): 65 s on 4 vCPUs (Intel Xeon Platinum 8488C).", "Our DFT code, r²SCAN+rVV10 single point with density of states (12 atoms, 54 k-points, 432-point k-mesh for the density of states): 12 s on 16 vCPUs (AMD EPYC).", "Our DFT code, r²SCAN+rVV10+SOC single point with density of states (12 atoms, 54 k-points, 432-point k-mesh for the density of states): 44 s on 16 vCPUs (AMD EPYC).", "Together these used 26 vCPU-minutes and 4 s of an H100."]}}